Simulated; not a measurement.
{"material": "amorphous Mg₀.₅Si₀.₅O₀.₉₁N₀.₃₉ on 4H-SiC", "family": "amorphous insulators on GaN and silicon carbide", "design": {"channel": "4H-SiC", "host": "Si", "guest": "Mg", "share": 0.5, "nitrogen": 0.3}, "what": "one periodic stack of amorphous Mg₀.₅Si₀.₅O₀.₉₁N₀.₃₉ and 4H-SiC(0001), with two interfaces", "formula": "Mg26C120H24N24O54Si146", "method": "Quenched from the melt with the learned potential PET-MAD, and partly relaxed in r²SCAN with the channel's inner planes held. The barriers use this stack's line-up, HSE06 edges for the channel, and dielectric-dependent PBE0 edges for the vibrating glass. The channel is two mirrored halves, whose backs are capped with hydrogen and face each other across a gap.", "check_against_measurements": {"summary": "Barriers for holes were compared with 18 photoemission values from three groups, mostly of simple oxides on GaN. A change of insulator within one group's values was 0.63 eV off, against 1.03 eV for predicting no change, but among the metal oxides alone it was hardly better than predicting no change. Barriers for electrons failed the same check (1.6 eV off, no better than no change), and oxynitrides, the interface's own dipole and the other properties are unchecked.", "properties": {"barrier for holes": {"bar": "missed, with an error in a change of 0.63 eV, where 0.5 was allowed and predicting no change gives 1.03", "least_change_taken_as_resolved": "0.65 eV"}}, "failed": {"barrier for electrons": "an error in a change of 1.63 eV, against a bar of 0.50 and 1.60 for predicting no change"}}, "known_limit": "Against 12 measured cases on GaN and SiC, ten of this method's conduction edges were within about 0.8 eV, as often high as low. MgO's was about 3 eV too low, and that of an oxide of Al and Ti 1.5 eV too high. So a change in the barrier for electrons between insulators was no better than predicting none.", "caveats": ["By our own rule, a cell is partly crystallised if its cations' strongest Bragg peak is over half a perfect crystal's. Glassy ones have 0.15 to 0.4 of it, and some lie between.", "The hybrid's gaps of these glasses can miss those of real films by about 2 eV either way. Silica's is 9.9 eV against a measured 8.9 (Afanas'ev and Stesmans, 2000), and MgO's barriers on GaN are 2.3 eV for holes and 0.1 for electrons, against a measured 1.2 and 2.8 (Supardan and colleagues, 2019)."], "why_null": "On GaN, this method put the conduction edge about 3 eV too low for MgO, and 1.5 eV too high for an oxide of Al and Ti, so it gives no barrier for electrons for insulators like those.", "against_photoemission": "This very pair wasn't compared. In the check's SiO₂ on 4H-SiC, the insulator's conduction edge over the channel's valence edge is 0.13 eV above one group's measured value, and the barrier for holes is 0.88 eV above one group's measured value. Nitrogen moves the valence edge, and this design may miss by another amount.", "quench_ps": 13.8, "partly_crystallised": false, "strongest_bragg_peak_of_the_cations": 0.277, "barriers_ev": {"electrons": null, "holes": 1.521}, "r2scan_gap_at_one_k_point_ev": 1.953, "largest_force_left_ev_angstrom": 0.06, "structure_from_learned_potential": {"lattice_angstrom": [[9.228, 5.328, 0.0], [-9.228, 5.328, 0.0], [0.0, 0.0, 45.484]], "sites_fractional": [["Si", 0.9981, 0.5004, 0.5998], ["Si", 0.1622, 0.8361, 0.6018], ["Si", 0.001, 0.0029, 0.5992], ["Si", 0.1633, 0.3339, 0.6022], ["Si", 0.326, 0.6623, 0.6026], ["Si", 0.3329, 0.1674, 0.601], ["Si", 0.4931, 0.4952, 0.6024], ["Si", 0.6595, 0.8309, 0.6053], ["Si", 0.4976, 0.9983, 0.6053], ["Si", 0.66, 0.3344, 0.6015], ["Si", 0.8363, 0.6785, 0.6038], ["Si", 0.8317, 0.169, 0.6023], ["C", 0.1646, 0.6693, 0.5884], ["C", 0.3326, 0.9996, 0.5892], ["C", 0.1673, 0.1699, 0.5878], ["C", 0.3313, 0.5004, 0.5884], ["C", 0.4955, 0.8312, 0.5904], ["C", 0.4961, 0.3341, 0.5869], ["C", 0.6635, 0.6664, 0.5909], ["C", 0.8286, 0.9983, 0.5894], ["C", 0.6632, 0.1665, 0.5892], ["C", 0.8319, 0.5055, 0.5899], ["C", 0.9983, 0.8353, 0.5872], ["C", 0.9972, 0.3339, 0.5873], ["Si", 0.1669, 0.6675, 0.5468], ["Si", 0.3339, 0.9999, 0.5474], ["Si", 0.1672, 0.1678, 0.5466], ["Si", 0.3333, 0.5002, 0.547], ["Si", 0.4995, 0.8331, 0.5479], ["Si", 0.4992, 0.3334, 0.5463], ["Si", 0.6662, 0.6668, 0.5479], ["Si", 0.8315, 0.9992, 0.5474], ["Si", 0.6656, 0.1662, 0.5476], ["Si", 0.833, 0.5013, 0.5473], ["Si", 0.9994, 0.833, 0.5463], ["Si", 0.9994, 0.3332, 0.5465], ["C", 0.1667, 0.5, 0.5334], ["C", 0.3333, 0.8333, 0.5334], ["C", 0.1667, 1.0, 0.5334], ["C", 0.3333, 0.3333, 0.5334], ["C", 0.5, 0.6667, 0.5334], ["C", 0.5, 0.1667, 0.5334], ["C", 0.6667, 0.5, 0.5334], ["C", 0.8333, 0.8333, 0.5334], ["C", 0.6667, 1.0, 0.5334], ["C", 0.8333, 0.3333, 0.5334], ["C", 0.0, 0.6667, 0.5334], ["C", 0.0, 0.1667, 0.5334], ["Si", 0.1667, 0.5, 0.4918], ["Si", 0.3333, 0.8333, 0.4918], ["Si", 0.1667, 1.0, 0.4918], ["Si", 0.3333, 0.3333, 0.4918], ["Si", 0.5, 0.6667, 0.4918], ["Si", 0.5, 0.1667, 0.4918], ["Si", 0.6667, 0.5, 0.4918], ["Si", 0.8333, 0.8333, 0.4918], ["Si", 0.6667, 1.0, 0.4918], ["Si", 0.8333, 0.3333, 0.4918], ["Si", 0.0, 0.6667, 0.4918], ["Si", 0.0, 0.1667, 0.4918], ["C", 0.1667, 0.6667, 0.4779], ["C", 0.3333, 0.0, 0.4779], ["C", 0.1667, 0.1667, 0.4779], ["C", 0.3333, 0.5, 0.4779], ["C", 0.5, 0.8333, 0.4779], ["C", 0.5, 0.3333, 0.4779], ["C", 0.6667, 0.6667, 0.4779], ["C", 0.8333, 0.0, 0.4779], ["C", 0.6667, 0.1667, 0.4779], ["C", 0.8333, 0.5, 0.4779], ["C", 0.0, 0.8333, 0.4779], ["C", 0.0, 0.3333, 0.4779], ["Si", 0.1667, 0.6667, 0.4364], ["Si", 0.3333, 0.0, 0.4364], ["Si", 0.1667, 0.1667, 0.4364], ["Si", 0.3333, 0.5, 0.4364], ["Si", 0.5, 0.8333, 0.4364], ["Si", 0.5, 0.3333, 0.4364], ["Si", 0.6667, 0.6667, 0.4364], ["Si", 0.8333, 0.0, 0.4364], ["Si", 0.6667, 0.1667, 0.4364], ["Si", 0.8333, 0.5, 0.4364], ["Si", 0.0, 0.8333, 0.4364], ["Si", 0.0, 0.3333, 0.4364], ["C", 1.0, 0.5, 0.4227], ["C", 0.1667, 0.8333, 0.4227], ["C", 0.0, 0.0, 0.4227], ["C", 0.1667, 0.3333, 0.4227], ["C", 0.3333, 0.6667, 0.4227], ["C", 0.3333, 0.1667, 0.4227], ["C", 0.5, 0.5, 0.4227], ["C", 0.6667, 0.8333, 0.4227], ["C", 0.5, 1.0, 0.4227], ["C", 0.6667, 0.3333, 0.4227], ["C", 0.8333, 0.6667, 0.4227], ["C", 0.8333, 0.1667, 0.4227], ["Si", 1.0, 0.5, 0.3811], ["Si", 0.1667, 0.8333, 0.3811], ["Si", 0.0, 0.0, 0.3811], ["Si", 0.1667, 0.3333, 0.3811], ["Si", 0.3333, 0.6667, 0.3811], ["Si", 0.3333, 0.1667, 0.3811], ["Si", 0.5, 0.5, 0.3811], ["Si", 0.6667, 0.8333, 0.3811], ["Si", 0.5, 1.0, 0.3811], ["Si", 0.6667, 0.3333, 0.3811], ["Si", 0.8333, 0.6667, 0.3811], ["Si", 0.8333, 0.1667, 0.3811], ["C", 0.1667, 0.6667, 0.3672], ["C", 0.3333, 0.0, 0.3672], ["C", 0.1667, 0.1667, 0.3672], ["C", 0.3333, 0.5, 0.3672], ["C", 0.5, 0.8333, 0.3672], ["C", 0.5, 0.3333, 0.3672], ["C", 0.6667, 0.6667, 0.3672], ["C", 0.8333, 0.0, 0.3672], ["C", 0.6667, 0.1667, 0.3672], ["C", 0.8333, 0.5, 0.3672], ["C", 0.0, 0.8333, 0.3672], ["C", 0.0, 0.3333, 0.3672], ["H", 0.1667, 0.6667, 0.3437], ["H", 0.3333, 0.0, 0.3437], ["H", 0.1667, 0.1667, 0.3437], ["H", 0.3333, 0.5, 0.3437], ["H", 0.5, 0.8333, 0.3437], ["H", 0.5, 0.3333, 0.3437], ["H", 0.6667, 0.6667, 0.3437], ["H", 0.8333, 0.0, 0.3437], ["H", 0.6667, 0.1667, 0.3437], ["H", 0.8333, 0.5, 0.3437], ["H", 0.0, 0.8333, 0.3437], ["H", 0.0, 0.3333, 0.3437], ["Si", 0.0035, 0.5007, 0.0009], ["Si", 0.1719, 0.8349, 0.0016], ["Si", 0.0057, 0.0056, 0.9977], ["Si", 0.162, 0.3264, 0.9976], ["Si", 0.3373, 0.6675, 0.0005], ["Si", 0.3356, 0.1634, 0.0004], ["Si", 0.5014, 0.4984, 0.9964], ["Si", 0.6714, 0.837, 0.9996], ["Si", 0.5009, 0.9992, 0.0018], ["Si", 0.6702, 0.337, 0.0012], ["Si", 0.833, 0.6644, 0.998], ["Si", 0.8335, 0.1702, 0.0005], ["C", 0.1704, 0.6677, 0.0141], ["C", 0.3352, 0.9978, 0.0153], ["C", 0.1683, 0.1668, 0.0136], ["C", 0.3314, 0.4967, 0.0113], ["C", 0.5031, 0.8331, 0.0145], ["C", 0.5022, 0.3343, 0.0134], ["C", 0.6683, 0.6674, 0.0124], ["C", 0.8381, 0.0043, 0.0126], ["C", 0.6666, 0.1669, 0.014], ["C", 0.8364, 0.5027, 0.0147], ["C", 0.0019, 0.8349, 0.0113], ["C", 0.001, 0.3323, 0.0139], ["Si", 0.1674, 0.6667, 0.0557], ["Si", 0.3334, 0.9996, 0.0562], ["Si", 0.1665, 0.1669, 0.055], ["Si", 0.3328, 0.4989, 0.0543], ["Si", 0.5004, 0.8328, 0.0557], ["Si", 0.5006, 0.3343, 0.0549], ["Si", 0.6667, 0.6661, 0.0544], ["Si", 0.8347, 0.0011, 0.0549], ["Si", 0.6666, 0.1668, 0.0557], ["Si", 0.8334, 0.5008, 0.0556], ["Si", 0.0, 0.8338, 0.0546], ["Si", 0.0004, 0.3328, 0.0554], ["C", 0.1667, 0.5, 0.0691], ["C", 0.3333, 0.8333, 0.0691], ["C", 0.1667, 1.0, 0.0691], ["C", 0.3333, 0.3333, 0.0691], ["C", 0.5, 0.6667, 0.0691], ["C", 0.5, 0.1667, 0.0691], ["C", 0.6667, 0.5, 0.0691], ["C", 0.8333, 0.8333, 0.0691], ["C", 0.6667, 1.0, 0.0691], ["C", 0.8333, 0.3333, 0.0691], ["C", 0.0, 0.6667, 0.0691], ["C", 0.0, 0.1667, 0.0691], ["Si", 0.1667, 0.5, 0.1107], ["Si", 0.3333, 0.8333, 0.1107], ["Si", 0.1667, 1.0, 0.1107], ["Si", 0.3333, 0.3333, 0.1107], ["Si", 0.5, 0.6667, 0.1107], ["Si", 0.5, 0.1667, 0.1107], ["Si", 0.6667, 0.5, 0.1107], ["Si", 0.8333, 0.8333, 0.1107], ["Si", 0.6667, 1.0, 0.1107], ["Si", 0.8333, 0.3333, 0.1107], ["Si", 0.0, 0.6667, 0.1107], ["Si", 0.0, 0.1667, 0.1107], ["C", 0.1667, 0.6667, 0.1246], ["C", 0.3333, 0.0, 0.1246], ["C", 0.1667, 0.1667, 0.1246], ["C", 0.3333, 0.5, 0.1246], ["C", 0.5, 0.8333, 0.1246], ["C", 0.5, 0.3333, 0.1246], ["C", 0.6667, 0.6667, 0.1246], ["C", 0.8333, 0.0, 0.1246], ["C", 0.6667, 0.1667, 0.1246], ["C", 0.8333, 0.5, 0.1246], ["C", 0.0, 0.8333, 0.1246], ["C", 0.0, 0.3333, 0.1246], ["Si", 0.1667, 0.6667, 0.1661], ["Si", 0.3333, 0.0, 0.1661], ["Si", 0.1667, 0.1667, 0.1661], ["Si", 0.3333, 0.5, 0.1661], ["Si", 0.5, 0.8333, 0.1661], ["Si", 0.5, 0.3333, 0.1661], ["Si", 0.6667, 0.6667, 0.1661], ["Si", 0.8333, 0.0, 0.1661], ["Si", 0.6667, 0.1667, 0.1661], ["Si", 0.8333, 0.5, 0.1661], ["Si", 0.0, 0.8333, 0.1661], ["Si", 0.0, 0.3333, 0.1661], ["C", 1.0, 0.5, 0.1798], ["C", 0.1667, 0.8333, 0.1798], ["C", 0.0, 0.0, 0.1798], ["C", 0.1667, 0.3333, 0.1798], ["C", 0.3333, 0.6667, 0.1798], ["C", 0.3333, 0.1667, 0.1798], ["C", 0.5, 0.5, 0.1798], ["C", 0.6667, 0.8333, 0.1798], ["C", 0.5, 1.0, 0.1798], ["C", 0.6667, 0.3333, 0.1798], ["C", 0.8333, 0.6667, 0.1798], ["C", 0.8333, 0.1667, 0.1798], ["Si", 1.0, 0.5, 0.2214], ["Si", 0.1667, 0.8333, 0.2214], ["Si", 0.0, 0.0, 0.2214], ["Si", 0.1667, 0.3333, 0.2214], ["Si", 0.3333, 0.6667, 0.2214], ["Si", 0.3333, 0.1667, 0.2214], ["Si", 0.5, 0.5, 0.2214], ["Si", 0.6667, 0.8333, 0.2214], ["Si", 0.5, 1.0, 0.2214], ["Si", 0.6667, 0.3333, 0.2214], ["Si", 0.8333, 0.6667, 0.2214], ["Si", 0.8333, 0.1667, 0.2214], ["C", 0.1667, 0.6667, 0.2353], ["C", 0.3333, 0.0, 0.2353], ["C", 0.1667, 0.1667, 0.2353], ["C", 0.3333, 0.5, 0.2353], ["C", 0.5, 0.8333, 0.2353], ["C", 0.5, 0.3333, 0.2353], ["C", 0.6667, 0.6667, 0.2353], ["C", 0.8333, 0.0, 0.2353], ["C", 0.6667, 0.1667, 0.2353], ["C", 0.8333, 0.5, 0.2353], ["C", 0.0, 0.8333, 0.2353], ["C", 0.0, 0.3333, 0.2353], ["H", 0.1667, 0.6667, 0.2588], ["H", 0.3333, 0.0, 0.2588], ["H", 0.1667, 0.1667, 0.2588], ["H", 0.3333, 0.5, 0.2588], ["H", 0.5, 0.8333, 0.2588], ["H", 0.5, 0.3333, 0.2588], ["H", 0.6667, 0.6667, 0.2588], ["H", 0.8333, 0.0, 0.2588], ["H", 0.6667, 0.1667, 0.2588], ["H", 0.8333, 0.5, 0.2588], ["H", 0.0, 0.8333, 0.2588], ["H", 0.0, 0.3333, 0.2588], ["N", 0.1506, 0.3396, 0.6392], ["Si", 0.346, 0.8412, 0.9516], ["N", 0.4471, 0.7709, 0.6892], ["Mg", 0.6247, 0.5572, 0.7748], ["O", 0.2091, 0.9202, 0.8383], ["O", 0.1171, 0.4747, 0.6866], ["O", 0.577, 0.5028, 0.8158], ["O", 0.8071, 0.4676, 0.7444], ["Si", 0.2415, 0.3773, 0.8039], ["O", 0.2834, 0.4312, 0.7707], ["O", 0.191, 0.8253, 0.9635], ["O", 0.2919, 0.6589, 0.739], ["Mg", 0.7413, 0.0114, 0.9348], ["O", 0.0086, 0.0191, 0.9611], ["Si", 0.1925, 0.9789, 0.7199], ["Si", 0.93, 0.2705, 0.827], ["O", 0.6501, 0.6213, 0.6867], ["Si", 0.0199, 0.8866, 0.6587], ["N", 0.8139, 0.9552, 0.7586], ["O", 0.8394, 0.3798, 0.917], ["O", 0.8238, 0.7138, 0.7715], ["N", 0.9371, 0.1172, 0.9116], ["O", 0.1453, 0.8473, 0.6376], ["O", 0.6793, 0.6431, 0.9068], ["O", 0.569, 0.6801, 0.8553], ["Si", 0.9301, 0.07, 0.8756], ["N", 0.0821, 0.088, 0.8563], ["Mg", 0.3157, 0.9691, 0.6663], ["O", 0.3502, 0.6965, 0.9633], ["Si", 0.1307, 0.3625, 0.7111], ["O", 0.2743, 0.9627, 0.7804], ["Mg", 0.3723, 0.1808, 0.7738], ["O", 0.6971, 0.3451, 0.9649], ["O", 0.3307, 0.1418, 0.9661], ["O", 0.2913, 0.6292, 0.6387], ["N", 0.0788, 0.6928, 0.8023], ["N", 0.4765, 0.307, 0.6894], ["Mg", 0.7284, 0.3098, 0.7754], ["Mg", 0.2809, 0.2148, 0.8779], ["N", 0.4483, 0.8913, 0.8588], ["Mg", 0.6716, 0.4986, 0.9362], ["O", 0.0193, 0.0085, 0.6352], ["O", 0.0477, 0.9046, 0.7422], ["Mg", 0.6757, 0.458, 0.7123], ["Si", 0.9588, 0.5636, 0.8265], ["Si", 0.4729, 0.5097, 0.8412], ["O", 0.0069, 0.5031, 0.637], ["Si", 0.9245, 0.8847, 0.7674], ["O", 0.2136, 0.1985, 0.9172], ["Mg", 0.4663, 0.9867, 0.7817], ["Si", 0.4896, 0.324, 0.6532], ["N", 0.8489, 0.142, 0.8543], ["Mg", 0.8285, 0.0422, 0.7142], ["O", 0.0548, 0.3739, 0.7405], ["Mg", 0.0104, 0.667, 0.9462], ["O", 0.5718, 0.8822, 0.7988], ["O", 0.5363, 0.31, 0.9151], ["Si", 0.1429, 0.4829, 0.6513], ["Mg", 0.5456, 0.6824, 0.9406], ["O", 0.4856, 0.9825, 0.9652], ["O", 0.5312, 0.9095, 0.7447], ["Si", 0.0989, 0.1143, 0.8193], ["O", 0.1372, 0.2968, 0.9613], ["Mg", 0.6548, 0.0546, 0.8312], ["Si", 0.0722, 0.1573, 0.9371], ["Mg", 0.9271, 0.611, 0.771], ["O", 0.5874, 0.0807, 0.9049], ["Mg", 0.3849, 0.2995, 0.9413], ["O", 0.5102, 0.3967, 0.745], ["O", 0.7835, 0.1851, 0.7368], ["Si", 0.742, 0.7551, 0.6648], ["Mg", 0.8383, 0.512, 0.6554], ["N", 0.5398, 0.6719, 0.7573], ["Mg", 0.9953, 0.1519, 0.6581], ["O", 0.4869, 0.0849, 0.8206], ["O", 0.8381, 0.1722, 0.6379], ["N", 0.0002, 0.4933, 0.9637], ["N", 0.1401, 0.9659, 0.685], ["Si", 0.4902, 0.9054, 0.8951], ["Mg", 0.7026, 0.2066, 0.6618], ["N", 0.8588, 0.7149, 0.6434], ["O", 0.5402, 0.171, 0.7623], ["Si", 0.1486, 0.8713, 0.8035], ["O", 0.2724, 0.2308, 0.8068], ["O", 0.477, 0.467, 0.6392], ["Mg", 0.8927, 0.38, 0.7214], ["O", 0.674, 0.2913, 0.8662], ["N", 0.6409, 0.8143, 0.6441], ["N", 0.4976, 0.9889, 0.6431], ["O", 0.4509, 0.3897, 0.8643], ["O", 0.3952, 0.1088, 0.875], ["Si", 0.3891, 0.3178, 0.7191], ["Mg", 0.9793, 0.8466, 0.8532], ["Si", 0.3684, 0.5603, 0.7468], ["O", 0.8241, 0.1895, 0.963], ["O", 0.8395, 0.6568, 0.9617], ["N", 0.9857, 0.4341, 0.8417], ["O", 0.829, 0.8811, 0.8722], ["Mg", 0.916, 0.1912, 0.7673], ["O", 0.675, 0.0389, 0.6871], ["Mg", 0.437, 0.7344, 0.831], ["O", 0.3516, 0.1778, 0.6373], ["Si", 0.5609, 0.9006, 0.6656], ["Si", 0.5583, 0.2112, 0.8924], ["N", 0.3192, 0.4369, 0.7145], ["Si", 0.385, 0.8104, 0.7201], ["Si", 0.6243, 0.8487, 0.7656], ["N", 0.3301, 0.934, 0.7155], ["O", 0.8003, 0.2078, 0.8012], ["O", 0.8715, 0.9005, 0.6802], ["N", 0.0289, 0.9474, 0.8012], ["Mg", 0.5819, 0.103, 0.726], ["O", 0.811, 0.4723, 0.8048], ["N", 0.5039, 0.4966, 0.9595], ["Si", 0.3822, 0.0001, 0.8478], ["O", 0.6742, 0.8528, 0.9641], ["O", 0.0289, 0.1983, 0.6991], ["Mg", 0.4468, 0.5828, 0.6782], ["O", 0.2732, 0.1545, 0.7327], ["Si", 0.6675, 0.7558, 0.8858], ["Mg", 0.6885, 0.4507, 0.8428], ["Si", 0.8476, 0.3517, 0.9511], ["N", 0.3283, 0.5136, 0.8271], ["O", 0.897, 0.6357, 0.8509], ["N", 0.5916, 0.8346, 0.9057], ["N", 0.6466, 0.343, 0.6385], ["O", 0.3418, 0.8415, 0.9162], ["N", 0.0567, 0.2461, 0.8067], ["Mg", 0.8676, 0.3227, 0.8794], ["O", 0.79, 0.3861, 0.688]]}, "structure_after_r2scan": {"lattice_angstrom": [[9.228, 5.328, 0.0], [-9.228, 5.328, 0.0], [0.0, 0.0, 45.484]], "sites_fractional": [["Si", 0.998, 0.499, 0.6003], ["Si", 0.1654, 0.8341, 0.6003], ["Si", 0.0024, 0.0023, 0.5997], ["Si", 0.1625, 0.3318, 0.603], ["Si", 0.3259, 0.6602, 0.6027], ["Si", 0.3329, 0.1666, 0.6012], ["Si", 0.4933, 0.4943, 0.6027], ["Si", 0.6593, 0.8298, 0.6056], ["Si", 0.4974, 0.9966, 0.6055], ["Si", 0.6599, 0.3332, 0.602], ["Si", 0.8365, 0.6784, 0.6041], ["Si", 0.8319, 0.1675, 0.603], ["C", 0.1647, 0.6669, 0.5881], ["C", 0.3336, 0.9997, 0.5889], ["C", 0.1673, 0.1688, 0.588], ["C", 0.3313, 0.4986, 0.5887], ["C", 0.4954, 0.8298, 0.5904], ["C", 0.4964, 0.3333, 0.5871], ["C", 0.6639, 0.6656, 0.5911], ["C", 0.8299, 0.9973, 0.5899], ["C", 0.6635, 0.1656, 0.5896], ["C", 0.8321, 0.5048, 0.5903], ["C", 0.9994, 0.8345, 0.5873], ["C", 0.997, 0.3327, 0.5876], ["Si", 0.167, 0.6668, 0.5467], ["Si", 0.3343, 0.0002, 0.5472], ["Si", 0.1672, 0.1679, 0.5468], ["Si", 0.3331, 0.4996, 0.5472], ["Si", 0.4993, 0.8326, 0.5481], ["Si", 0.4991, 0.3332, 0.5465], ["Si", 0.6662, 0.6665, 0.548], ["Si", 0.8319, 0.9992, 0.5477], ["Si", 0.6658, 0.166, 0.5478], ["Si", 0.833, 0.5012, 0.5475], ["Si", 0.9994, 0.8329, 0.5463], ["Si", 0.9993, 0.3329, 0.5468], ["C", 0.1667, 0.5, 0.5334], ["C", 0.3333, 0.8333, 0.5334], ["C", 0.1667, 1.0, 0.5334], ["C", 0.3333, 0.3333, 0.5334], ["C", 0.5, 0.6667, 0.5334], ["C", 0.5, 0.1667, 0.5334], ["C", 0.6667, 0.5, 0.5334], ["C", 0.8333, 0.8333, 0.5334], ["C", 0.6667, 1.0, 0.5334], ["C", 0.8333, 0.3333, 0.5334], ["C", 0.0, 0.6667, 0.5334], ["C", 0.0, 0.1667, 0.5334], ["Si", 0.1667, 0.5, 0.4918], ["Si", 0.3333, 0.8333, 0.4918], ["Si", 0.1667, 1.0, 0.4918], ["Si", 0.3333, 0.3333, 0.4918], ["Si", 0.5, 0.6667, 0.4918], ["Si", 0.5, 0.1667, 0.4918], ["Si", 0.6667, 0.5, 0.4918], ["Si", 0.8333, 0.8333, 0.4918], ["Si", 0.6667, 1.0, 0.4918], ["Si", 0.8333, 0.3333, 0.4918], ["Si", 0.0, 0.6667, 0.4918], ["Si", 0.0, 0.1667, 0.4918], ["C", 0.1667, 0.6667, 0.4779], ["C", 0.3333, 0.0, 0.4779], ["C", 0.1667, 0.1667, 0.4779], ["C", 0.3333, 0.5, 0.4779], ["C", 0.5, 0.8333, 0.4779], ["C", 0.5, 0.3333, 0.4779], ["C", 0.6667, 0.6667, 0.4779], ["C", 0.8333, 0.0, 0.4779], ["C", 0.6667, 0.1667, 0.4779], ["C", 0.8333, 0.5, 0.4779], ["C", 0.0, 0.8333, 0.4779], ["C", 0.0, 0.3333, 0.4779], ["Si", 0.1667, 0.6667, 0.4364], ["Si", 0.3333, 0.0, 0.4364], ["Si", 0.1667, 0.1667, 0.4364], ["Si", 0.3333, 0.5, 0.4364], ["Si", 0.5, 0.8333, 0.4364], ["Si", 0.5, 0.3333, 0.4364], ["Si", 0.6667, 0.6667, 0.4364], ["Si", 0.8333, 0.0, 0.4364], ["Si", 0.6667, 0.1667, 0.4364], ["Si", 0.8333, 0.5, 0.4364], ["Si", 0.0, 0.8333, 0.4364], ["Si", 0.0, 0.3333, 0.4364], ["C", 1.0, 0.5, 0.4227], ["C", 0.1667, 0.8333, 0.4227], ["C", 0.0, 0.0, 0.4227], ["C", 0.1667, 0.3333, 0.4227], ["C", 0.3333, 0.6667, 0.4227], ["C", 0.3333, 0.1667, 0.4227], ["C", 0.5, 0.5, 0.4227], ["C", 0.6667, 0.8333, 0.4227], ["C", 0.5, 1.0, 0.4227], ["C", 0.6667, 0.3333, 0.4227], ["C", 0.8333, 0.6667, 0.4227], ["C", 0.8333, 0.1667, 0.4227], ["Si", 1.0, 0.5, 0.3811], ["Si", 0.1667, 0.8333, 0.3811], ["Si", 0.0, 0.0, 0.3811], ["Si", 0.1667, 0.3333, 0.3811], ["Si", 0.3333, 0.6667, 0.3811], ["Si", 0.3333, 0.1667, 0.3811], ["Si", 0.5, 0.5, 0.3811], ["Si", 0.6667, 0.8333, 0.3811], ["Si", 0.5, 1.0, 0.3811], ["Si", 0.6667, 0.3333, 0.3811], ["Si", 0.8333, 0.6667, 0.3811], ["Si", 0.8333, 0.1667, 0.3811], ["C", 0.1667, 0.6667, 0.3672], ["C", 0.3333, 0.0, 0.3672], ["C", 0.1667, 0.1667, 0.3672], ["C", 0.3333, 0.5, 0.3672], ["C", 0.5, 0.8333, 0.3672], ["C", 0.5, 0.3333, 0.3672], ["C", 0.6667, 0.6667, 0.3672], ["C", 0.8333, 0.0, 0.3672], ["C", 0.6667, 0.1667, 0.3672], ["C", 0.8333, 0.5, 0.3672], ["C", 0.0, 0.8333, 0.3672], ["C", 0.0, 0.3333, 0.3672], ["H", 0.1667, 0.6667, 0.3437], ["H", 0.3333, 0.0, 0.3437], ["H", 0.1667, 0.1667, 0.3437], ["H", 0.3333, 0.5, 0.3437], ["H", 0.5, 0.8333, 0.3437], ["H", 0.5, 0.3333, 0.3437], ["H", 0.6667, 0.6667, 0.3437], ["H", 0.8333, 0.0, 0.3437], ["H", 0.6667, 0.1667, 0.3437], ["H", 0.8333, 0.5, 0.3437], ["H", 0.0, 0.8333, 0.3437], ["H", 0.0, 0.3333, 0.3437], ["Si", 0.0029, 0.4991, 0.0011], ["Si", 0.1721, 0.8347, 0.0017], ["Si", 0.0053, 0.0047, 0.9981], ["Si", 0.162, 0.3257, 0.9979], ["Si", 0.3369, 0.6671, 0.0006], ["Si", 0.3353, 0.1628, 0.0006], ["Si", 0.5013, 0.4977, 0.9966], ["Si", 0.6708, 0.8358, 0.9998], ["Si", 0.5004, 0.9984, 0.002], ["Si", 0.67, 0.3357, 0.0014], ["Si", 0.8327, 0.6638, 0.9985], ["Si", 0.8333, 0.1687, 0.0008], ["C", 0.1699, 0.667, 0.0142], ["C", 0.335, 0.9976, 0.0154], ["C", 0.1684, 0.1662, 0.0138], ["C", 0.3312, 0.4965, 0.0114], ["C", 0.5029, 0.8327, 0.0146], ["C", 0.5022, 0.3334, 0.0136], ["C", 0.6682, 0.6669, 0.0127], ["C", 0.8376, 0.0031, 0.0128], ["C", 0.6664, 0.1658, 0.0141], ["C", 0.836, 0.5018, 0.0149], ["C", 0.0021, 0.8344, 0.0115], ["C", 0.001, 0.3312, 0.0141], ["Si", 0.1672, 0.6665, 0.0556], ["Si", 0.3334, 0.9994, 0.0561], ["Si", 0.1666, 0.1668, 0.055], ["Si", 0.3327, 0.4988, 0.0542], ["Si", 0.5004, 0.8327, 0.0556], ["Si", 0.5006, 0.3341, 0.0549], ["Si", 0.6666, 0.666, 0.0544], ["Si", 0.8346, 0.0009, 0.0549], ["Si", 0.6663, 0.1664, 0.0557], ["Si", 0.8333, 0.5006, 0.0555], ["Si", 0.0001, 0.8337, 0.0546], ["Si", 0.0004, 0.3325, 0.0553], ["C", 0.1667, 0.5, 0.0691], ["C", 0.3333, 0.8333, 0.0691], ["C", 0.1667, 1.0, 0.0691], ["C", 0.3333, 0.3333, 0.0691], ["C", 0.5, 0.6667, 0.0691], ["C", 0.5, 0.1667, 0.0691], ["C", 0.6667, 0.5, 0.0691], ["C", 0.8333, 0.8333, 0.0691], ["C", 0.6667, 1.0, 0.0691], ["C", 0.8333, 0.3333, 0.0691], ["C", 0.0, 0.6667, 0.0691], ["C", 0.0, 0.1667, 0.0691], ["Si", 0.1667, 0.5, 0.1107], ["Si", 0.3333, 0.8333, 0.1107], ["Si", 0.1667, 1.0, 0.1107], ["Si", 0.3333, 0.3333, 0.1107], ["Si", 0.5, 0.6667, 0.1107], ["Si", 0.5, 0.1667, 0.1107], ["Si", 0.6667, 0.5, 0.1107], ["Si", 0.8333, 0.8333, 0.1107], ["Si", 0.6667, 1.0, 0.1107], ["Si", 0.8333, 0.3333, 0.1107], ["Si", 0.0, 0.6667, 0.1107], ["Si", 0.0, 0.1667, 0.1107], ["C", 0.1667, 0.6667, 0.1246], ["C", 0.3333, 0.0, 0.1246], ["C", 0.1667, 0.1667, 0.1246], ["C", 0.3333, 0.5, 0.1246], ["C", 0.5, 0.8333, 0.1246], ["C", 0.5, 0.3333, 0.1246], ["C", 0.6667, 0.6667, 0.1246], ["C", 0.8333, 0.0, 0.1246], ["C", 0.6667, 0.1667, 0.1246], ["C", 0.8333, 0.5, 0.1246], ["C", 0.0, 0.8333, 0.1246], ["C", 0.0, 0.3333, 0.1246], ["Si", 0.1667, 0.6667, 0.1661], ["Si", 0.3333, 0.0, 0.1661], ["Si", 0.1667, 0.1667, 0.1661], ["Si", 0.3333, 0.5, 0.1661], ["Si", 0.5, 0.8333, 0.1661], ["Si", 0.5, 0.3333, 0.1661], ["Si", 0.6667, 0.6667, 0.1661], ["Si", 0.8333, 0.0, 0.1661], ["Si", 0.6667, 0.1667, 0.1661], ["Si", 0.8333, 0.5, 0.1661], ["Si", 0.0, 0.8333, 0.1661], ["Si", 0.0, 0.3333, 0.1661], ["C", 1.0, 0.5, 0.1798], ["C", 0.1667, 0.8333, 0.1798], ["C", 0.0, 0.0, 0.1798], ["C", 0.1667, 0.3333, 0.1798], ["C", 0.3333, 0.6667, 0.1798], ["C", 0.3333, 0.1667, 0.1798], ["C", 0.5, 0.5, 0.1798], ["C", 0.6667, 0.8333, 0.1798], ["C", 0.5, 1.0, 0.1798], ["C", 0.6667, 0.3333, 0.1798], ["C", 0.8333, 0.6667, 0.1798], ["C", 0.8333, 0.1667, 0.1798], ["Si", 1.0, 0.5, 0.2214], ["Si", 0.1667, 0.8333, 0.2214], ["Si", 0.0, 0.0, 0.2214], ["Si", 0.1667, 0.3333, 0.2214], ["Si", 0.3333, 0.6667, 0.2214], ["Si", 0.3333, 0.1667, 0.2214], ["Si", 0.5, 0.5, 0.2214], ["Si", 0.6667, 0.8333, 0.2214], ["Si", 0.5, 1.0, 0.2214], ["Si", 0.6667, 0.3333, 0.2214], ["Si", 0.8333, 0.6667, 0.2214], ["Si", 0.8333, 0.1667, 0.2214], ["C", 0.1667, 0.6667, 0.2353], ["C", 0.3333, 0.0, 0.2353], ["C", 0.1667, 0.1667, 0.2353], ["C", 0.3333, 0.5, 0.2353], ["C", 0.5, 0.8333, 0.2353], ["C", 0.5, 0.3333, 0.2353], ["C", 0.6667, 0.6667, 0.2353], ["C", 0.8333, 0.0, 0.2353], ["C", 0.6667, 0.1667, 0.2353], ["C", 0.8333, 0.5, 0.2353], ["C", 0.0, 0.8333, 0.2353], ["C", 0.0, 0.3333, 0.2353], ["H", 0.1667, 0.6667, 0.2588], ["H", 0.3333, 0.0, 0.2588], ["H", 0.1667, 0.1667, 0.2588], ["H", 0.3333, 0.5, 0.2588], ["H", 0.5, 0.8333, 0.2588], ["H", 0.5, 0.3333, 0.2588], ["H", 0.6667, 0.6667, 0.2588], ["H", 0.8333, 0.0, 0.2588], ["H", 0.6667, 0.1667, 0.2588], ["H", 0.8333, 0.5, 0.2588], ["H", 0.0, 0.8333, 0.2588], ["H", 0.0, 0.3333, 0.2588], ["N", 0.1462, 0.3334, 0.64], ["Si", 0.3462, 0.8404, 0.9514], ["N", 0.4482, 0.769, 0.6893], ["Mg", 0.6255, 0.5508, 0.7757], ["O", 0.2147, 0.9223, 0.8378], ["O", 0.1203, 0.4778, 0.6869], ["O", 0.5759, 0.4949, 0.8168], ["O", 0.8052, 0.4675, 0.7446], ["Si", 0.2444, 0.375, 0.8042], ["O", 0.2844, 0.4276, 0.7709], ["O", 0.1915, 0.8245, 0.9636], ["O", 0.2956, 0.6573, 0.7396], ["Mg", 0.7433, 0.0083, 0.935], ["O", 0.0078, 0.0179, 0.9616], ["Si", 0.1882, 0.9677, 0.7202], ["Si", 0.9331, 0.2686, 0.8272], ["O", 0.6584, 0.6267, 0.6872], ["Si", 0.0365, 0.8762, 0.6552], ["N", 0.816, 0.9523, 0.7594], ["O", 0.8387, 0.3736, 0.917], ["O", 0.824, 0.7108, 0.7739], ["N", 0.938, 0.1131, 0.9119], ["O", 0.1534, 0.8399, 0.6366], ["O", 0.6812, 0.6427, 0.9073], ["O", 0.571, 0.678, 0.8555], ["Si", 0.9315, 0.0677, 0.8758], ["N", 0.0828, 0.0846, 0.8565], ["Mg", 0.3162, 0.9499, 0.6685], ["O", 0.3494, 0.6959, 0.9635], ["Si", 0.1328, 0.3659, 0.7116], ["O", 0.2788, 0.9638, 0.7802], ["Mg", 0.3773, 0.1818, 0.7732], ["O", 0.6984, 0.3433, 0.9651], ["O", 0.331, 0.1419, 0.9664], ["O", 0.2887, 0.6257, 0.6387], ["N", 0.0853, 0.6925, 0.8021], ["N", 0.4769, 0.308, 0.6895], ["Mg", 0.7317, 0.3064, 0.7752], ["Mg", 0.2798, 0.2088, 0.8783], ["N", 0.45, 0.8894, 0.8587], ["Mg", 0.6724, 0.4974, 0.9366], ["O", 0.0261, 0.0044, 0.6358], ["O", 0.0467, 0.8928, 0.7431], ["Mg", 0.6748, 0.4568, 0.7126], ["Si", 0.9655, 0.5629, 0.8261], ["Si", 0.4727, 0.506, 0.8421], ["O", 0.0059, 0.5014, 0.6376], ["Si", 0.9244, 0.8802, 0.7683], ["O", 0.2139, 0.1958, 0.9176], ["Mg", 0.4701, 0.986, 0.7817], ["Si", 0.4884, 0.3221, 0.6533], ["N", 0.851, 0.1405, 0.8546], ["Mg", 0.8252, 0.0396, 0.7144], ["O", 0.0579, 0.3794, 0.741], ["Mg", 0.0099, 0.6646, 0.9468], ["O", 0.5742, 0.8792, 0.7988], ["O", 0.5378, 0.307, 0.9156], ["Si", 0.1414, 0.479, 0.6515], ["Mg", 0.5468, 0.6802, 0.9406], ["O", 0.4846, 0.9809, 0.9653], ["O", 0.5345, 0.9062, 0.7446], ["Si", 0.1031, 0.1126, 0.8195], ["O", 0.1374, 0.2948, 0.9617], ["Mg", 0.6586, 0.0506, 0.8308], ["Si", 0.0729, 0.1553, 0.9375], ["Mg", 0.9313, 0.6119, 0.7707], ["O", 0.5887, 0.0792, 0.9048], ["Mg", 0.386, 0.2985, 0.9413], ["O", 0.5024, 0.3857, 0.7459], ["O", 0.7867, 0.1849, 0.7376], ["Si", 0.749, 0.7679, 0.6666], ["Mg", 0.8365, 0.5115, 0.6563], ["N", 0.5419, 0.6672, 0.758], ["Mg", 0.9878, 0.1378, 0.66], ["O", 0.4936, 0.0854, 0.8205], ["O", 0.8357, 0.1675, 0.6386], ["N", 0.9989, 0.4904, 0.964], ["N", 0.1279, 0.9395, 0.6854], ["Si", 0.4919, 0.9042, 0.895], ["Mg", 0.7008, 0.2055, 0.662], ["N", 0.8643, 0.7212, 0.6444], ["O", 0.5435, 0.1683, 0.7619], ["Si", 0.1537, 0.8708, 0.8031], ["O", 0.2763, 0.2287, 0.8072], ["O", 0.4767, 0.466, 0.6395], ["Mg", 0.8925, 0.3794, 0.7218], ["O", 0.6769, 0.2931, 0.8665], ["N", 0.6407, 0.8131, 0.6442], ["N", 0.4958, 0.986, 0.6433], ["O", 0.444, 0.3887, 0.8662], ["O", 0.3984, 0.1077, 0.8748], ["Si", 0.3857, 0.3123, 0.719], ["Mg", 0.9768, 0.8454, 0.851], ["Si", 0.3709, 0.5576, 0.7472], ["O", 0.824, 0.1868, 0.9634], ["O", 0.8398, 0.656, 0.9623], ["N", 0.9896, 0.4326, 0.8417], ["O", 0.8302, 0.879, 0.8725], ["Mg", 0.9201, 0.1891, 0.7675], ["O", 0.6669, 0.0401, 0.688], ["Mg", 0.4371, 0.7309, 0.831], ["O", 0.3505, 0.1768, 0.6375], ["Si", 0.5618, 0.9002, 0.6658], ["Si", 0.5606, 0.2108, 0.8924], ["N", 0.3204, 0.4354, 0.7149], ["Si", 0.3882, 0.8073, 0.7205], ["Si", 0.6269, 0.8447, 0.7659], ["N", 0.3294, 0.9283, 0.7164], ["O", 0.8039, 0.2057, 0.8014], ["O", 0.8529, 0.9186, 0.683], ["N", 0.0316, 0.945, 0.8016], ["Mg", 0.5856, 0.1007, 0.7259], ["O", 0.817, 0.4705, 0.8046], ["N", 0.5045, 0.4949, 0.9599], ["Si", 0.3872, 0.0004, 0.8474], ["O", 0.6734, 0.8499, 0.9643], ["O", 0.0317, 0.2012, 0.7003], ["Mg", 0.4531, 0.5824, 0.6784], ["O", 0.2678, 0.1461, 0.7315], ["Si", 0.6687, 0.7539, 0.8859], ["Mg", 0.6971, 0.4505, 0.8419], ["Si", 0.8475, 0.3486, 0.9511], ["N", 0.3302, 0.5112, 0.8274], ["O", 0.9024, 0.6355, 0.8502], ["N", 0.5925, 0.8326, 0.9058], ["N", 0.6463, 0.3427, 0.639], ["O", 0.3436, 0.8403, 0.9161], ["N", 0.06, 0.2436, 0.8072], ["Mg", 0.8699, 0.3218, 0.8792], ["O", 0.7891, 0.384, 0.6884]]}, "definitions": "The barrier for holes is the channel's valence edge less the insulator's, and that for electrons is the insulator's conduction edge less the channel's. By our own rule, the glass's valence edge passes over one filled level for every 20 anions, which in oxides usually puts it 0.2 to 0.7 eV under the highest, and with nitrogen can put it further. Its conduction edge passes over up to as many empty levels that are spread over fewer than ten atoms.", "run_times": ["r²SCAN and HSE06 on the channel's crystal (8 atoms): 8 s on 16 vCPUs (Intel Xeon).", "melt, quench and vibrations of the glass with PET-MAD, 6 runs (129 atoms): 1,989 to 4,084 s each on 4 vCPUs (AMD EPYC).", "r²SCAN relaxation of the glass in the DFT code, 6 runs (129 atoms): 101 to 520 s each on 16 vCPUs (AMD EPYC, Intel Xeon).", "levels of the glass in the DFT code, once with HSE06 and twice with dielectric-dependent PBE0, 6 runs (129 atoms): 189 to 385 s each on 16 vCPUs (AMD EPYC, Intel Xeon).", "melt and quench of the insulator on the channel with PET-MAD, 10 runs (298 atoms): 1,140 to 3,279 s each on 16 vCPUs (AMD EPYC).", "r²SCAN relaxation of the stack in the DFT code, 10 runs (394 atoms): 217 to 723 s each on 16 vCPUs (AMD EPYC)."]}